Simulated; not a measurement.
{"material": "amorphous Si₅₆Ca₄₄ oxide", "nominal_atomic_percent": {"Ca": 17.19, "O": 60.94, "Si": 21.88}, "how_its_cells_were_made": "The learned potential PET-MAD-S 1.6 cooled 6 melts of about 100 atoms (starting temperature 3600 to 4000 K) at 79 to 88 K/ps, with its pressure corrected to DFT's, to 45% of their starting temperature, and then to 300 K in a few ps. VASP, in r²SCAN+rVV10 without spin, then relaxed each glass's atoms and volume at 0 K. Springs kept the hot anions from pairing. So fast a quench leaves more disorder than a real glass has, and the composition may really crystallise or unmix.", "cell": "Number 1 of 6. One cell's values scatter about the glass's.", "atoms_in_the_cell": {"Ca": 17, "O": 61, "Si": 22}, "structure": {"method": "A learned potential's quench, last relaxed in r²SCAN+rVV10 by our DFT code.", "cubic_cell_side_angstrom": 11.496, "positions_angstrom": {"Ca": [[4.1, 0.18, 3.25], [5.91, 9.59, 9.57], [4.81, 3.3, 9.83], [8.78, 9.63, 0.6], [7.85, 3.31, 8.5], [6.4, 2.13, 1.7], [0.94, 2.77, 9.73], [10.61, 6.89, 0.19], [6.78, 7.38, 4.27], [10.83, 11.27, 7.36], [10.69, 9.43, 3.39], [1.72, 9.42, 5.86], [0.8, 5.34, 5.88], [5.44, 8.64, 1.4], [8.74, 3.92, 0.52], [5.44, 1.41, 6.81], [9.4, 6.26, 3.23]], "O": [[0.35, 3.11, 3.0], [11.23, 0.75, 9.41], [1.55, 5.11, 1.73], [1.39, 8.93, 3.65], [6.19, 8.68, 6.06], [1.17, 0.22, 6.19], [3.81, 2.8, 7.8], [6.15, 4.73, 8.8], [6.85, 11.21, 10.81], [9.0, 7.92, 4.77], [4.97, 7.09, 7.84], [8.54, 9.38, 7.04], [7.17, 8.41, 11.25], [7.27, 3.21, 6.36], [8.76, 2.2, 2.06], [3.74, 0.73, 5.42], [8.63, 6.06, 11.04], [5.95, 6.13, 11.3], [3.97, 9.49, 3.02], [10.62, 9.17, 10.87], [2.9, 2.72, 10.79], [4.18, 1.55, 1.41], [11.02, 0.66, 2.61], [9.75, 0.48, 0.28], [6.72, 4.3, 1.56], [11.45, 5.52, 3.89], [1.23, 7.3, 6.82], [6.18, 1.69, 8.89], [7.16, 7.13, 9.08], [7.59, 10.74, 5.07], [4.49, 7.0, 5.27], [1.85, 1.04, 3.74], [7.14, 2.43, 11.04], [3.14, 5.34, 3.78], [6.98, 5.89, 6.64], [7.0, 9.29, 2.88], [9.87, 8.06, 1.89], [4.14, 5.07, 1.32], [1.79, 9.42, 10.19], [1.5, 1.61, 1.17], [3.66, 9.17, 6.79], [5.37, 4.49, 5.04], [0.26, 7.3, 9.45], [1.31, 3.98, 7.88], [10.47, 4.98, 1.56], [2.87, 0.14, 11.04], [2.9, 7.34, 1.99], [2.02, 2.74, 5.75], [10.79, 9.54, 5.74], [6.38, 10.85, 7.52], [6.31, 0.41, 3.13], [7.84, 5.16, 4.38], [4.26, 9.39, 11.11], [8.8, 11.06, 2.6], [0.1, 9.33, 8.25], [10.21, 2.87, 10.52], [8.65, 1.07, 9.37], [3.11, 4.98, 6.32], [5.89, 6.7, 2.39], [10.16, 7.32, 7.17], [2.09, 9.73, 1.24]], "Si": [[7.34, 10.74, 3.43], [7.11, 1.11, 10.1], [2.81, 10.04, 11.29], [6.29, 6.15, 8.1], [0.21, 4.67, 2.55], [0.83, 1.63, 2.63], [9.55, 0.87, 1.89], [2.95, 1.54, 0.39], [7.3, 6.89, 10.71], [2.19, 1.16, 5.39], [2.56, 8.87, 2.56], [10.01, 1.28, 10.31], [5.74, 5.52, 1.33], [6.97, 4.58, 5.57], [2.97, 5.74, 2.2], [4.71, 8.06, 6.54], [9.6, 8.51, 6.12], [0.1, 7.68, 7.85], [0.31, 8.98, 9.87], [7.13, 9.98, 6.45], [4.07, 5.43, 5.09], [2.63, 3.55, 7.07]]}}, "density": {"method": "The volume that VASP's r²SCAN+rVV10 gave after the learned potential's quench.", "known_error": "It was 4% from the measured density (root mean square) in 45 oxide glasses and dense films.", "g_per_cm3": 2.49}, "thermal_conductivity": {"method": "Calculated by the harmonic theory of Allen and Feldman, in r²SCAN+rVV10 without spin, by our plane-wave PAW DFT code. That relaxed the cell's atoms again at its volume, to 0.003 eV/Å, and found its force constants by perturbation theory, at 500 eV and Γ. They were interpolated to 4×4×4 wavevectors, with the long-ranged forces of the Born charges. A mode's diffusivity sums its couplings to the others by the heat flux, and we gave that sum's delta function a Gaussian's standard deviation of 1.3 meV, which is four spacings of the lower half of the modes. The modes have Bose–Einstein statistics, and the structure is frozen at every temperature. Anharmonicity, the long free paths of sound waves, any electrons' heat and a film's interfaces are left out.", "known_error": "It usually reads low, and it failed its check on films. For about 55 bulk oxide glasses at room temperature, it gave a median 0.8 of the measured value, and 0.65 to 1.1 for eight in ten. About a quarter of those were measured as diffusivities, which we multiplied by our own heat capacities. For 19 oxide and nitride films the median was 0.8 too, but that range was 0.5 to 1.6, and it predicted the changes between one laboratory's films no better than assuming none. In–Zn and In–Ga–Zn oxides read 0.45 to 0.75, and no oxide of Hf or Zr could be checked. Other temperatures are nearly unchecked, and the cold values can be much lower still, as Si₃N₄'s was at 100 K.", "at_300_k_w_per_m_k": 0.744, "along_x_y_and_z_at_300_k_w_per_m_k": [0.789, 0.677, 0.768], "by_temperature_w_per_m_k": {"100 K": 0.424, "150 K": 0.559, "200 K": 0.645, "250 K": 0.703, "300 K": 0.744, "400 K": 0.799, "500 K": 0.832, "600 K": 0.854}}, "dielectric_response": {"method": "Perturbation theory in r²SCAN+rVV10 by our DFT code, on a shifted 2×2×2 mesh, with the ions' part from the harmonic modes at Γ. One soft mode can dominate that part in a cell.", "known_error": "These weren't themselves checked against measurements. In 356 oxide cells both constants were a median 2% above those of a method in VASP, whose static constant erred by about 25% against measured oxides. That one was 1.6 to 1.8 times too high for five of nine films with much La or Zr, and only 0.4 to 0.6 of the four highest measured constants, those of Nb₂O₅, SrTa₂O₆, LaLuO₃ and a bismuth borate.", "electronic_dielectric_constant": 2.45, "static_dielectric_constant": 6.57, "mean_born_charges_e": {"Ca": 2.29, "O": -1.73, "Si": 3.02}}, "run_times": ["r²SCAN+rVV10 relaxation, perturbation theory with a field and Allen–Feldman sums in our DFT code (100 atoms): 442 s on 16 vCPUs (AMD EPYC)."]}